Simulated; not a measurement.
{"step": "Ti(N(CH3)2)4* + H* → Ti(N(CH3)2)3* + HN(CH3)2*", "covered_by": "H*, 24 in the cell, or 13.2 a nm²", "face": "C54-TiSi₂(111)", "about": "Part of a network of reactions for the thermal atomic layer deposition of TiSi2 on itself. The slab was cut from the crystal at rev-vdW-DF2's lattice (a = 4.805, b = 8.267, c = 8.541 Å), and is 6.9 Å thick, with its lowest 42% of atoms held and Si outermost. In rev-vdW-DF2 it had the lowest surface energy of 26 endings of 9 low-index faces that aren't polar, each in its smallest cell, at chemical potentials midway between those of the film's equilibria with its two neighbouring solids. In rev-vdW-DF2's tests of this slab with Cl, CO and an adatom, a finer k-mesh than the energies' moved an energy of adsorption by up to 0.01 eV (1.1%), a wider cell (where the site was the same) by 0.006 eV (0.5%), and more held layers by 0.04 eV (3.5%), where the percentages are of those energies' mean size. The film is taken to be this form of the crystal, though it may grow in another, or be amorphous.", "method": "Plane-wave PAW DFT in our DFT code. rev-vdW-DF2 made the structures and vibrations, from starts that learned potentials proposed, and r²SCAN+rVV10, optB88-vdW and RPBE are single points on those structures. optB88-vdW is close kin to rev-vdW-DF2, so their agreement shows little. RPBE has no dispersion, so it binds large fragments too weakly, to the slab and to each other. A star marks what is adsorbed. Energies are electronic, with no zero-point energy unless they say so. PET-MAD ran with D3 dispersion. The slab is Ti32Si64, with its lowest 40 atoms held, in a cell of 1.82 nm² by 27.5 Å, with a dipole correction. Its k-mesh is 2×2 shifted for structures and 2×2 shifted for energies, which are extrapolated from a Gaussian smearing of 0.2 eV. Each energy had a search for lower electronic states. rev-vdW-DF2's also tested for a magnet, and the other methods have spin only where it found one. In a bond or a structure the slab's atoms are marked (s) and the layer's (l), and z is from the slab's highest atom under the layer alone. Atoms count as bonded within 1.22 times the sum of their covalent radii plus 0.1 Å, and hollows of different stacking aren't told apart. Wavenumbers are with the slab held still, so by the reduced mass the stretch of a bond to one of its atoms is too low, by up to about half where that atom is much the lighter. The layer is held still too, so the stretch of a heavy atom's bond to one of its light atoms can be several times too low. The layer's copies are spectators, and whatever the equation names is added to them. Every structure has that same count, which stay whole on the slab but are arranged anew, and its energy is taken against the layer alone, as its own search arranged it, which needn't be the lowest way. What is added can squeeze the spectators into the rest of a small cell, which can cost more than on a wide face at this coverage. Only a metal atom that is added, bare or in a complex, may bond to spectators, and not if one of its ligands is their like. Any other bond to one counts as another species, and so as another step. Whether such a layer would form, or last at a process's temperature, isn't tested here. Each reactant and product is at its lowest found, in a cell of its own with the whole layer. But Ti(N(CH3)2)4* was sought by landing the free molecule, so a lower form may lie behind a barrier. A path may pass through such a form, and the values still count from the given one.", "the_layer_alone_in_rev-vdW-DF2": {"copies_by_their_bonds": {"H to 1 Si and 1 Ti": 18, "H to 1 Si": 5, "H to 1 Si and 2 Ti": 1}, "it_rebuilds_the_face": "It moves atoms of the slab by up to about 1.4 Å."}, "search": "The learned potential PET-MAD began 18 scans and 40 guesses with the bonds half made, tried tops in 48 further arrangements of the spectators, and refined the lowest. DFT tried 2 of its lowest paths, and a lower one may exist. Moves between sites, of the spectators too, are taken to be faster than the step.", "known_errors": ["Against 15 barriers of small molecules on Ru, Rh, Ir and NiAl, derived from measurements (three are those of functionals that match molecular beams, one of them RPBE), the mean absolute error was 0.41 eV (46% of the mean size) in rev-vdW-DF2, 0.50 (55%) in r²SCAN+rVV10, 0.35 (39%) in optB88-vdW and 0.16 (18%) in RPBE. On average rev-vdW-DF2 put the 7 from the gas 0.56 eV (77%) too low, the 5 splittings on the surface 0.29 eV (31%) too low and the 3 recombinations 0.28 eV (22%) too high. In rev-vdW-DF2, 29 differences between them of over 0.2 eV (0.87 on average) were 58% off, and 86% had the right sign. So rev-vdW-DF2 missed our pass mark (0.2 eV and 25%, with differences under 50% off and 85% right in sign). RPBE met it. Trends between faces are barely tested. No measured case had a halogen, a precursor or a large ligand, or was on Mo or a silicide.", "In all 26 whole reactions that were checked against tabulated enthalpies (of metal halides, carbonyls and RuO₄), all four methods put the way from the gaseous precursor to the film too far uphill, by a mean 1.6 to 1.9 eV a molecule (47% to 57% of the mean size). Their spread doesn't show this error, and how it's shared among the steps is unknown.", "That check is of clean faces. Among spectators only two values were checked, water's binding among O on Ru and CO's barrier to burning among O on Rh (with 0.44 of a layer, against the measured 0.5), and the mean absolute error was 0.18 eV (20% of the mean size) in rev-vdW-DF2, 0.33 (37%) in r²SCAN+rVV10, 0.18 (21%) in optB88-vdW and 0.27 (30%) in RPBE. These are too few for a pass.", "A lower arrangement may exist. A fragment that is no step's reactant has seldom had such a start.", "Of 161 random states and tops on covered faces, a search twice as long from another seed found one lower by over 0.1 eV for 29 (18%), by 1.12 eV at most, and only a higher one for 25. It found one for 1 of the 2 that had none.", "In 14 random cases with no spin in the narrower cells, VASP's r²SCAN+rVV10 gave the saddles' heights over their two ends within 0.008 eV of this program's on average (1.0% of their mean size), and 0.04 eV at worst."], "outcome": "The top is a saddle that was converged on DFT's forces, with a negative curvature along its mode. DFT relaxations from its two sides gave the structures before and after it. Those could stop at 0.05 eV/Å, so either may be a shelf and no true minimum.", "top_above_the_reactants_eV": {"covered": {"optB88-vdW": 2.04}}, "rates": {"about": "By transition-state theory, at kT/h over the highest in free energy of the top and the two sides, with no tunnelling, diffusion or count of equivalent paths. Where two fragments meet, a constant is per site, and is to be multiplied by both coverages. The adsorbate's atoms vibrate harmonically on a rigid slab, with imaginary modes and those under 50 cm⁻¹ raised to that, which understates the entropy of what is loosely bound. They leave out the layer's own vibrations and the entropy of its arrangements. The products apart have no energy here, so no rise to them is counted.", "°C": [200, 300, 400], "forward": {"rev-vdW-DF2_zero_point_change_to_the_top_eV": -0.07, "rev-vdW-DF2_prefactor_over_the_top_at_300_°C_per_s": "5.5e+12", "log10_rate_constant_per_s": {"rev-vdW-DF2": [-7.0, -3.6, -1.1], "r²SCAN+rVV10": [-7.0, -3.6, -1.1], "optB88-vdW": [-8.3, -4.6, -2.0], "RPBE": [-8.1, -4.4, -1.8], "range": [1.3, 1.0, 0.9], "range_without_RPBE": [1.3, 1.0, 0.9]}}}, "in_rev-vdW-DF2": {"apart": {"Ti(N(CH3)2)4*": "N to 1 Si", "H*": "H to 1 Si"}, "along_the_path": {"before": {"eV_against_the_top_on_the_structures_mesh": -1.38, "parting_Ti1–N6_Å": 2.19, "forming_N6–H38_Å": 2.71, "bonded": "Ti to 1 Si; N to 1 Si; H to 1 Si"}, "top": {"eV_against_the_top_on_the_structures_mesh": 0.0, "parting_Ti1–N6_Å": 3.82, "forming_N6–H38_Å": 1.49, "bonded": "N to 1 Si; H to 1 Si; Ti to a spectator's H"}, "after": {"eV_against_the_top_on_the_structures_mesh": -0.85, "parting_Ti1–N6_Å": 3.94, "forming_N6–H38_Å": 1.04, "bonded": "N to 1 Si; Ti to a spectator's H"}}, "at_the_top": {"bonds_to_the_slab_Å": {"N6–Si(s)": [1.86], "H38–Si(s)": [1.73]}, "own_bonds_Å": {"C2–N6": 1.46, "N6–C7": 1.46, "Ti1–N15": 1.89, "C11–N15": 1.45, "N15–C16": 1.45, "Ti1–N24": 1.91, "C20–N24": 1.46, "N24–C25": 1.45, "Ti1–N33": 1.88, "C29–N33": 1.45, "N33–C34": 1.46}, "bader_charge_e": 0.06, "bader_charges_e": {"Ti1": 1.87, "C2": 0.31, "N6": -1.26, "C7": 0.32, "C11": 0.31, "N15": -1.11, "C16": 0.35, "C20": 0.32, "N24": -1.09, "C25": 0.35, "C29": 0.34, "N33": -1.09, "C34": 0.31}, "work_function_eV": {"the_layer_alone": 4.62, "with_it": 3.27}, "wavenumbers_cm-1": "1123i 28 36 48 76 78 83 90 96 110 113 129 134 144 151 167 181 184 193 205 208 213 217 237 247 255 273 280 288 309 314 328 341 354 363 382 497 560 572 588 906 930 930 937 946 1028 1029 1035 1039 1044 1052 1057 1058 1073 1097 1100 1104 1140 1141 1144 1145 1150 1219 1233 1234 1238 1378 1380 1383 1387 1388 1399 1404 1406 1407 1412 1416 1419 1422 1426 1429 1431 1433 1435 1437 1442 1448 1452 1454 1463 2863 2865 2866 2873 2874 2878 2896 2909 2912 2913 2916 2918 2920 2922 2962 2963 2968 2974 2981 3012 3026 3031 3033 3037", "to_the_nearest_spectators_Å": ["Ti1–H(l) 1.96", "H3–H(l) 1.97", "H10–H(l) 2.16"]}}, "notes": ["Some of the clean face's values are from a cell of another width.", "The clean face's top is no saddle."], "notes_on_the_results": {"doubts": ["Ti(N(CH3)2)4*, with the layer, moves an atom of the slab by about 1.89 Å, so it doesn't simply lie on the face as that was cut.", "H*, with the layer, moves an atom of the slab by about 1.39 Å, so it doesn't simply lie on the face as that was cut.", "The top, with the layer, moves an atom of the slab by about 1.78 Å, so it doesn't simply lie on the face as that was cut."]}, "run_times": ["a search for a fragment's layers with the learned potential PET-MAD (139 atoms): 2,913 s on 16 vCPUs (AMD EPYC).", "anneals by molecular dynamics, and relaxations with a learned potential, and not DFT (120 atoms): 164 s on one shared H100.", "relaxations with a learned potential, and not DFT (120 atoms): 1 s on one shared H100.", "rev-vdW-DF2 relaxation of a slab in our DFT code, 5 runs (120 atoms): 75 to 145 s each on 16 vCPUs (AMD EPYC, Intel Xeon).", "rev-vdW-DF2 single point on a slab in our DFT code, with a search for lower electronic states, 6 runs (120 to 158 atoms): 47 to 353 s each on 16 vCPUs (AMD EPYC, Intel Xeon).", "a search for a fragment's poses with the learned potential PET-MAD (133 atoms): 2,240 s on 16 vCPUs (AMD EPYC).", "a search for a step's saddles with the learned potential PET-MAD, 2 runs (134 to 158 atoms): 4,492 to 6,833 s each on 16 vCPUs (AMD EPYC).", "a search for a fragment's poses among spectators with the learned potential PET-MAD (157 atoms): 1,279 s on 16 vCPUs (Intel Xeon).", "rev-vdW-DF2 search for a saddle and its ends in our DFT code, with the learned potential PET-MAD choosing the steps (158 atoms): 2,182 s on 16 vCPUs (Intel Xeon).", "r²SCAN+rVV10 single point on a slab in our DFT code, with a search for lower electronic states, 3 runs (120 to 158 atoms): 116 to 472 s each on 16 vCPUs (AMD EPYC, Intel Xeon).", "optB88-vdW single point on a slab in our DFT code, with a search for lower electronic states, 3 runs (120 to 158 atoms): 46 to 78 s each on 16 vCPUs (AMD EPYC, Intel Xeon).", "RPBE single point on a slab in our DFT code, with a search for lower electronic states, 3 runs (120 to 158 atoms): 38 to 50 s each on 16 vCPUs (Intel Xeon).", "rev-vdW-DF2 force constants of an adsorbate by finite differences in our DFT code, 7 runs (158 atoms): 691 to 1,431 s each on 16 vCPUs (AMD EPYC, Intel Xeon)."]}